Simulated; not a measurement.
{"formula": "CsCdCo2Cl8", "space_group": "P-1", "property": "orbital make-up of the electronic states", "method": {"name": "r²SCAN+U+rVV10 (U = 2.3 eV on Co), with Löwdin's projections of the states", "program": "our DFT code", "known_error": "In our tests on eleven compounds of Cr to Ni, VASP's U, which acts on other orbitals than our DFT code's, gave the d states 1 to 9 points more of the valence edge, in one made the lowest empty state another band's, and moved the d states' centre up by up to 0.4 eV and the anion's p down by up to 0.6 in the five where those were compared, while another choice of orbitals often changes a share by 10 to 60% of itself."}, "notes": ["Our DFT code projects the states on free atoms' orbitals, made orthogonal by Löwdin's method, and our own script averages over energy, so counts and shares are approximate.", "A shell's centre is the mean energy of the middle 80% of its filled states, over all its element's atoms, and its marks are the means around their 10% and 90% points. Its count includes its share of the bonds, so a formally empty shell has one too.", "In our tests against measurement (in arXiv:1505.05245 and arXiv:2007.11150), r²SCAN put the d states of Zn and Cd 1.6 to 3.2 eV too high.", "Energies are from the valence-band top, and states are counted down to −12 eV, or −17 for Cs 5p, Cd 4d and Cl 3p. A shell may have gaps between its marks, so its centre is a mean and needn't be a level. Weight in a distant band can pull a mark far out, and the centre too.", "The U lowers the filled states of the shell that it acts on and raises the empty ones, so these figures depend on its size.", "The shares of the highest filled and the lowest empty state are means over any states that are degenerate with them. Those within 0.3 eV can differ, since a flatter band nearby can outweigh that state.", "The rest of the states lies in shells that aren't named, such as most elements' outer s, or in no orbital, as between the atoms. Most metals' empty p shells aren't projected on, so their neighbours' counts and shares take in part of that weight.", "The empty d shell of Cs isn't projected on, so the other atoms' shares take in part of that weight.", "These states are calculated without spin–orbit coupling, which would split Cs 5p.", "The remaining notes are on the crystal's structure and ground state.", "In our tests on five chlorides and bromides, the gap in r²SCAN with a U was up to 1.5 eV too narrow.", "r²SCAN+U+rVV10 can choose the wrong magnetic order, or give one to a crystal that really has none."], "caution": "The crystal's structure or ground state is in some doubt; see the notes after the results.", "structure": {"cell": {"a": 6.335, "b": 6.343, "c": 9.671, "alpha": 71.46, "beta": 71.5, "gamma": 60.17}, "sites": [["Cs", "1a", 0, 0, 0], ["Cd", "1h", 0.5, 0.5, 0.5], ["Co", "2i", 0.2421, 0.25, 0.257], ["Cl", "2i", 0.1144, 0.4344, 0.6664], ["Cl", "2i", 0.2135, 0.8912, 0.3317], ["Cl", "2i", 0.3108, 0.3418, 0.012], ["Cl", "2i", 0.4361, 0.7866, 0.6699]], "relaxed_in": "r²SCAN+U+rVV10 (U = 2.3 eV on Co)", "starting_structure": "a calculated one from the Alexandria database"}, "values": {"filled_shells": {"Cs 5p": {"electrons_per_atom": 6.0, "centre_eV": -6.17, "lower_mark_eV": -6.2, "upper_mark_eV": -5.8}, "Cd 4d": {"electrons_per_atom": 10.0, "centre_eV": -7.0, "lower_mark_eV": -7.2, "upper_mark_eV": -6.4}, "Co 3d": {"electrons_per_atom": 7.1, "centre_eV": -3.52, "lower_mark_eV": -5.2, "upper_mark_eV": -0.6}, "Cl 3p": {"electrons_per_atom": 5.6, "centre_eV": -1.84, "lower_mark_eV": -3.9, "upper_mark_eV": -0.6}}, "shares_within_0.3_eV_of_the_valence_band_top_percent": {"Cl 3p": 59, "Co 3d": 39, "Cd 4d": 1, "the rest": 1}, "shares_within_0.3_eV_of_the_conduction_band_bottom_percent": {"Cl 3p": 54, "Co 3d": 44, "the rest": 1}, "shares_of_the_highest_filled_state_percent": {"Co 3d": 51, "Cl 3p": 47, "Cd 4d": 1, "the rest": 1}, "shares_of_the_lowest_empty_state_percent": {"Cl 3p": 53, "Co 3d": 45, "the rest": 2}}, "ground_state": {"method": "r²SCAN+U+rVV10", "program": "our DFT code", "energy_above_hull_meV_per_atom": 78, "magnetic_order": "antiferromagnetic", "kind_of_order_is_decided_in_this_method": false}, "notes_on_the_results": {"notes": ["The highest energy at which Cs 5p holds most of the states is −6.08 eV, and the next band begins 0.70 eV above that.", "The remaining notes are on the crystal's structure and ground state.", "The crystal's relaxation began in space group R-3 with 12 atoms in the primitive cell, and didn't keep that symmetry.", "The magnetic order is undecided, since the lowest states are too close to rank with confidence.", "The electrons with a U may settle in several states, and this is the lowest that a search found in this cell."]}, "run_times": {"this_property": ["Our DFT code, r²SCAN+U+rVV10 single point with density of states (24 atoms, 96 k-points, 378-point k-mesh for the density of states, spin-polarised): 4.9 min on 16 vCPUs (Intel Xeon)."]}}